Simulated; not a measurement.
{"formula": "Au8InAl2", "space_group": "C2/m", "property": "optical response and colour of a metal", "method": {"name": "r²SCAN", "program": "dft", "known_error": "In our tests on 21 metals, its reflectance near 633 nm missed the measured one by 4 percentage points in the median, but by 19 to 28 in copper, TiN and AuAl₂, and in an earlier test by 38 in VN."}, "notes": ["The spectrum is that of independent particles, without local fields or spin–orbit coupling. The free electrons' damping isn't calculated, but taken as 0.1 eV. The transitions between bands are smeared by 0.1 eV, and their lifetimes, which would smooth peaks and dips, are left out.", "A reflectance is a flat surface's at normal incidence, and the colour is that of its mirror reflection in daylight. They and ε are means over polarisations. The film is free-standing and has that mean ε, and the sunlight is AM1.5G. The sphere is far smaller than the wavelength, and a value for a range is a mean over photon energy.", "r²SCAN puts the filled d bands of Au too high, so any transitions from them begin too low, in a true metal by some tenths of an eV.", "The lowest plasmon is taken as the first energy at which ε₁ rises through zero with an ε₂ under 2, or under 5 if that zero is sharp."], "values": {"unscreened_plasma_energy_of_free_electrons_eV": 6.41, "least_unscreened_plasma_energy_over_polarisations_eV": 5.84, "polarisation_of_plasmon_and_onset": "in the direction in which the crystal conducts best", "lowest_plasmon_eV": null, "interband_onset_eV": null, "reflectance_percent": {"450 nm": 64, "550 nm": 70, "633 nm": 74, "650 nm": 75}, "permittivity_at_633_nm": {"ε1": -18, "ε2": 17}, "interband_ε2": {"0.5 eV": 104, "0.75 eV": 59, "1 eV": 48, "1.25 eV": 36, "1.5 eV": 26, "2 eV": 16, "3 eV": 9.4, "5 eV": 4.5}, "plasmonic_quality_−ε1/ε2_at_633_nm": 1.0, "colour_CIELAB": {"L*": 87, "a*": 1, "b*": 5, "C*": 5}, "sunlight_absorbed_by_an_opaque_piece_percent": 25, "daylight_through_a_10_nm_film_percent": 25, "width_of_hyperbolic_range_eV": 0.0, "absorption_of_a_small_sphere_in_water_um2_per_um3": {"400 to 700 nm": 16, "700 to 1350 nm": 2.8}, "mean_interband_ε2_from_800_to_2500_nm": 50}, "structure": {"cell": {"a": 15.702, "b": 3.896, "c": 6.622, "beta": 106.53}, "sites": [["Au", "4i", 0.0927, 0, 0.4521], ["Au", "4i", 0.1777, 0, 0.9352], ["Au", "4i", 0.3273, 0, 0.7404], ["Au", "4i", 0.4536, 0, 0.2669], ["In", "2a", 0, 0, 0], ["Al", "4i", 0.2919, 0, 0.3336]], "relaxed_in": "r²SCAN", "starting_structure": "a calculated one from the Alexandria database"}, "ground_state": {"method": "r²SCAN", "program": "dft", "energy_above_hull_meV_per_atom": 23, "magnetic_order": "none"}, "notes_on_the_results": {"notes": ["The free electrons' plasma energy is 6.41 eV (6.9 along b, 6.4 at 42° from a and 5.8 at 25° from c). The plasmon is given for light polarised in the direction in which the crystal conducts best. That polarisation's ε₁ first rises through zero at 6.54 eV, but with an ε₂ of 4.2 that is too damped to count as a plasmon. With such a loss a zero counts only if its width is under a fifth of its energy, and this one's width is more than that energy. That polarisation has no plasmon up to 21 eV.", "For light polarised in the direction in which the crystal conducts best, the ε₂ of the transitions between bands is already over 1 at 0.3 eV, the lowest energy that is looked at, so no onset is given.", "At 633 nm, depending on the polarisation, the reflectance runs from 69 to 77%, a contrast of 9 points by the unrounded values.", "The absorption of a small sphere of it in water has no strong, clear peak between 0.5 and 5 eV, but rises to 92 μm² per μm³ by 5 eV. The sphere's plasmon needs ε₁ near −3.5 and a small ε₂.", "From 6.02 eV to 6.76 eV, ε₁ is negative for one polarisation and positive for another. But to count as hyperbolic it has to be larger in size than ε₂ in both, and no such range is 0.05 eV wide. Within that stretch it comes nearest at 6.16 eV, where ε is −0.12 + 4.4i along b and 0.09 + 4.5i at 31° from c."]}, "run_times": {"this_property": ["r²SCAN single point with independent-particle optics (11 atoms, 405 k-points, 145 bands, k·p interpolation between the k-points): 53 s on 16 vCPUs (AMD EPYC)."]}}